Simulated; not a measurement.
{"formula": "La3Y3ScSe8", "space_group": "R-3m", "property": "electric field gradients and quadrupole couplings", "method": {"name": "r²SCAN+rVV10", "program": "dft", "known_error": "In our tests on 74 crystals, 83 quadrupole couplings of various elements lay typically 10% from the measured ones, and within 25% four times in five, though small ones can be far off."}, "notes": ["The gradients are for atoms at rest. Vzz is the tensor's principal value of largest size. A coupling is the size of eQVzz/h, for the isotope's tabulated quadrupole moment Q (Stone, IAEA, INDC(NDS)-0833, 2021). A site's number counts its element's sites in the structure's order."], "caution": "Some of these results are doubtful; see the notes after them.", "structure": {"cell": {"a": 8.216, "c": 20.637}, "sites": [["La", "9d", 0.5, 0, 0.5], ["Y", "9e", 0.5, 0, 0], ["Sc", "3a", 0, 0, 0], ["Se", "6c", 0, 0, 0.2563], ["Se", "18h", 0.1637, 0.8363, 0.0759]], "relaxed_in": "r²SCAN+rVV10", "starting_structure": "a calculated one from the Alexandria database"}, "values": {"sites": {"La": {"Vzz_1e21_V_per_m2": -2.56, "asymmetry": 0.44, "isotope": "139La", "quadrupole_coupling_size_MHz": 12.8, "highest_NQR_line_MHz": 2.68}, "Y": {"Vzz_1e21_V_per_m2": 0.47, "asymmetry": 0.89}, "Sc": {"Vzz_1e21_V_per_m2": 0.07, "asymmetry": 0.0, "Vzz_axis": "along c", "isotope": "45Sc", "quadrupole_coupling_size_MHz": 0.364, "highest_NQR_line_MHz": 0.078}, "Se1": {"Vzz_1e21_V_per_m2": null}, "Se2": {"Vzz_1e21_V_per_m2": 2.14, "asymmetry": 0.14}}}, "ground_state": {"method": "r²SCAN+rVV10", "program": "dft", "energy_above_hull_meV_per_atom": 22, "magnetic_order": "none"}, "notes_on_the_results": {"notes": ["In 10²¹ V/m², Vzz comes out as −0.01 (asymmetry 0.00) at Se1. That isn't given as a value, since it changes much with the k-points.", "At Sc, a coarser mesh of k-points changes the gradient by 49%.", "At La, Y and Se2, a coarser mesh of k-points may change the gradient by up to a quarter, or by 0.04 × 10²¹ V/m² where it is small.", "Where the asymmetry is near 1, Vzz's sign and axis say little."]}, "run_times": {"this_property": ["r²SCAN+rVV10 single point with electric field gradients, 2 runs (15 atoms): 13 s (6×6×6 k-mesh) and 17 s (8×8×8 k-mesh) on 16 vCPUs (AMD EPYC)."]}}